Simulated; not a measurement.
{"formula": "Cs2WCl4F2", "space_group": "C2/m", "property": "magnetic ordering temperature, exchange couplings and magnons", "method": {"name": "r²SCAN+U+rVV10 (U = 3 eV on W) fit to collinear orders' energies, with a classical Monte Carlo", "program": "The DFT code and UppASD 6.0.2", "known_error": "On oxides and fluorides with a U it was mostly too low, and came within a quarter of the measured ordering temperature for 7 of 9 in our first test but only 1 of 11 in a second, where it gave 0.1 to 2 times the measured one, and it was far too high for a ferromagnetic iodide."}, "notes": ["The couplings are from the energies of collinear orders, with the relaxed crystal held. 16 runs were made, in cells of up to 36 atoms. The k-meshes have 12 to 24 points.", "The Curie–Weiss temperature is much rougher than an ordering temperature, and can have the wrong sign where couplings compete.", "A coupling's neighbours are the number of such pairs that an atom of its first site has, on average.", "With the same couplings, quantum spins S would have mean-field and Curie–Weiss temperatures (S + 1)/S times as large as these classical ones.", "With a U the couplings and magnons may still be too strong. Classical spins order too low, which can hide that in the temperature.", "The values leave out spin–orbit coupling.", "The remaining notes are on the crystal's structure and ground state.", "The magnetic orders were compared without spin–orbit coupling, which is strong on W, and can change which is lowest.", "r²SCAN+U+rVV10 can choose the wrong magnetic order, or give one to a crystal that really has none."], "caution": "Some of these results are doubtful; see the notes after them.", "values": {"neel_temperature_K": 1.9, "mean_field_temperature_K": 7.0, "curie_weiss_temperature_K": -6.8, "model_keeps_the_order": true, "magnon_bandwidth_meV": 1.8, "fastest_magnon_speed_km_per_s": 1.8, "mean_spins_with_what_they_induce_μB": {"W": 2.0}, "chief_couplings": [{"pair": "W–W", "distance_Å": 5.8, "neighbours": 2, "spins": "opposed", "J_meV": -0.08}, {"pair": "W–W", "distance_Å": 6.86, "neighbours": 4, "spins": "half opposed", "J_meV": 0.0}, {"pair": "W–W", "distance_Å": 7.09, "neighbours": 2, "spins": "opposed", "J_meV": -0.81}, {"pair": "W–W", "distance_Å": 9.16, "neighbours": 4, "spins": "parallel", "J_meV": 0.0}]}, "structure": {"cell": {"a": 11.755, "b": 7.087, "c": 5.804, "beta": 100.88}, "sites": [["Cs", "4i", 0.3319, 0, 0.6709], ["W", "2a", 0, 0, 0], ["Cl", "8j", 0.093, 0.2409, 0.8063], ["F", "4i", 0.1325, 0, 0.2568]], "relaxed_in": "r²SCAN+U+rVV10 (U = 3 eV on W)", "starting_structure": "a calculated one from the Alexandria database"}, "ground_state": {"method": "r²SCAN+U+rVV10", "program": "dft", "energy_above_hull_meV_per_atom": 11, "magnetic_order": "antiferromagnetic"}, "notes_on_the_results": {"notes": ["They are fitted to E = −Σ J e·e over pairs of unit vectors, so a positive J favours parallel spins. There are 5 couplings, out to 9.2 Å, which take in those of longer bonds. Of the couplings, 1 is too small to tell from none, and taken as none. The fit misses the energies by 0.00 meV per spin, where those energies span 1.8 meV per spin.", "All of one atom's couplings add up to: W +1.80 meV. In such a sum each counts as positive where it favours this order. In the model, parallel spins lie 1.8 meV per spin above this order, with the structure held.", "In the model this order is stable against every small turn, so no spiral, canting or other order lies lower.", "In one direction its order has next to no stiffness, since its layers or chains are hardly coupled or since couplings cancel, and a lone layer or chain of such spins never quite orders. So the Monte Carlo's figure is only an estimate: the temperature at which the order spreads across the finite sample that was simulated, or across one of its layers. Whether and where the real crystal orders would depend on its anisotropy and on quantum fluctuations, which are left out.", "The magnons are from linear spin-wave theory without anisotropy. The long waves' speed in the slowest direction couldn't be settled.", "The remaining notes are on the crystal's structure and ground state.", "The gap in r²SCAN+U+rVV10 may be too narrow, but a U on Mo or W can also open a gap in a crystal that is really a metal."]}, "run_times": {"this_property": ["r²SCAN+U+rVV10 single point, 16 runs (spin-polarised): from 5 s (18 atoms, 24 k-points) to 54 s (36 atoms, 12 k-points) on 16 vCPUs, summing to 4.7 min.", "UppASD, classical Heisenberg Monte Carlo temperature scan with the model's ground state and spin waves (2 spins and 12 couplings per cell, supercells of some thousands of spins): 45 s on 16 vCPUs (AMD EPYC).", "Together these used 86 vCPU-minutes."]}}